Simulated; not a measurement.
{"formula": "RbBiHg2Br8", "space_group": "P-1", "property": "relaxed structure and formation energy", "method": {"name": "r²SCAN+rVV10", "program": "dft", "known_error": "On layered crystals in our tests, it missed measured formation enthalpies by 0.08 eV per atom and volumes by 1.9% on average. Its competing phases and elements may have used any of our builds. Put on one zero, their energies agreed within 0.13 meV per atom in nine of ten, but about one magnetic run in fifty ended in another state."}, "notes": ["The values with spin–orbit coupling rest on a further run, with no atom moved. All the others leave it out. In our tests on four compounds of Pb, formation energies lay 0.12 eV per atom below measured enthalpies on average without the coupling, and 0.03 below with it.", "The hull is built from a list of measured and predicted phases of these elements, in the same method. Most of those were relaxed by a learned potential and then loosely by DFT, which in a few left the potential's cell as it was.", "Without spin–orbit coupling, which lowers free atoms of Tl, Pb, Bi and Po, the cohesive energy is too high.", "A label such as Br1 counts that element's sites, in the structure's order.", "Our list of phases has no other structure of this formula, so none was compared."], "caution": "Some of these results are doubtful; see the notes after them.", "values": {"formation_energy_eV_per_atom": -0.848, "energy_above_hull_meV_per_atom": 47, "cohesive_energy_eV_per_atom": 2.24, "band_gap_eV": 2.4, "gap_is_direct": false, "least_direct_gap_eV": 2.52, "density_g_per_cm3": 5.34, "volume_Å3_per_atom": 34.61, "magnetic_order": "none", "formation_energy_with_spin_orbit_eV_per_atom": -0.814, "band_gap_with_spin_orbit_eV": 2.35, "least_direct_gap_with_spin_orbit_eV": 2.48, "dimensions_of_bonding": 2, "is_polar": false, "nearest_neighbours_Å": {"Hg–Br": 2.54, "Bi–Br": 2.84, "Rb–Br": 3.42}, "neighbours": {"Rb": "8 Br at 3.42 to 4.10 Å [2 more Br at 4.38 Å]", "Bi": "6 Br (2 at 2.84, 2 at 2.87 and 2 at 2.89 Å) [BiBr₆ octahedron, angles 86 to 94°]", "Hg": "5 Br at 2.54 to 3.07 Å", "Br1 and Br2": "1 Hg at 2.88 to 3.00 Å, 1 Bi at 2.84 to 2.89 Å (Hg–Br–Bi 82 to 111°) and 1 Rb at 3.42 to 3.66 Å", "Br3": "1 Hg at 2.59 Å and 1 Bi at 2.87 Å (Hg–Br–Bi 89°)", "Br4": "2 Hg at 2.54 and 3.07 Å (96° apart) and 2 Rb at 3.48 and 4.10 Å"}, "shortest_distances_of_other_pairs_Å": {"Bi–Hg": 3.84}, "lowest_mixture_of_other_formulas": [{"formula": "HgBr2", "space_group": "Cmc2_1", "share_of_atoms": 0.5, "formation_energy_eV_per_atom": -0.542, "structure_is_from": "the Materials Project"}, {"formula": "Rb3Bi2Br9", "space_group": "P2_1/c", "share_of_atoms": 0.389, "formation_energy_eV_per_atom": -1.372, "structure_is_from": "the Materials Project"}, {"formula": "BiBr3", "space_group": "C2/m", "share_of_atoms": 0.111, "formation_energy_eV_per_atom": -0.814, "structure_is_from": "the Materials Project"}], "energy_above_that_mixture_meV_per_atom": 47}, "structure": {"cell": {"a": 6.719, "b": 7.037, "c": 9.995, "alpha": 115.04, "beta": 93.07, "gamma": 101.09}, "sites": [["Rb", "1a", 0, 0, 0], ["Bi", "1b", 0, 0, 0.5], ["Hg", "2i", 0.4836, 0.2376, 0.794], ["Br", "2i", 0.0826, 0.703, 0.2147], ["Br", "2i", 0.1753, 0.8106, 0.6639], ["Br", "2i", 0.4, 0.2756, 0.5521], ["Br", "2i", 0.5093, 0.2789, 0.0593]], "relaxed_in": "r²SCAN+rVV10", "before_relaxation": {"source": "a calculated one from the Alexandria database", "space_group": "P-1", "cell": {"a": 6.973, "b": 8.064, "c": 10.046, "alpha": 112.82, "beta": 92.71, "gamma": 95.3}, "sites": [["Rb", "1a", 0, 0, 0], ["Bi", "1b", 0, 0, 0.5], ["Hg", "2i", 0.4398, 0.2546, 0.8002], ["Br", "2i", 0.1644, 0.7917, 0.2342], ["Br", "2i", 0.2344, 0.8718, 0.6726], ["Br", "2i", 0.3028, 0.3062, 0.5749], ["Br", "2i", 0.4339, 0.2961, 0.0652]]}}, "notes_on_the_results": {"notes": ["DFT reaches this structure both by itself and after a learned potential has taken the relaxation's first steps. No distortion of lower symmetry was looked for, except any that an order of spins or orbitals brings, so the crystal may be unstable against one.", "The crystal's relaxation moved far from the starting structure.", "Through its 6 Br, Bi shares edges with 2 Hg, and corners with 2 Hg. Through its 5 Br, Hg shares edges with 1 Bi and 1 Hg, and a corner with 1 Bi. That count leaves out Rb.", "The strongest bonds, judged by their lengths, form layers, and the shortest contact between those is Hg–Br at 3.07 Å.", "The formation energy is relative to bcc Rb, rhombohedral Bi, solid Hg and solid Br₂.", "No moments survive from a start with parallel spins.", "The band gap is indirect, from a point near k = (0.32, 0.1, −0.58) to Γ. The least direct gap lies at a point near k = (0.04, −0.07, 0.09). Here k is in the reciprocal axes of the conventional cell.", "Spin–orbit coupling narrows the gap in r²SCAN+rVV10 little, if at all. In our tests on such compounds of Pb, Bi or Po, that gap was typically 20 to 30% narrower than HSE06's, which may itself be too wide."]}, "run_times": {"relaxation_and_ground_state": ["The learned potential PET-MAD, first guess at the structure, which DFT may not use (12 atoms): 11 s on 4 vCPUs (Intel Xeon).", "r²SCAN+rVV10 single point, 2 runs (12 atoms, 24 k-points, spin-polarised): 13 to 16 s each on 16 vCPUs (Intel Xeon).", "r²SCAN+rVV10 single point (12 atoms, 18 k-points): 13 s on 4 vCPUs (Intel Xeon).", "r²SCAN+rVV10 relaxation, 5 runs (12 atoms): from 7 s (24 k-points, 2 steps) to 19 s (24 k-points, 10 steps) on 16 vCPUs (Intel Xeon), summing to 61 s.", "r²SCAN+rVV10 single point with band energies, 4 runs (12 atoms, 24 k-points): from 8 s (bands at 15 k-points) to 15 s (bands at 30 k-points) on 16 vCPUs (Intel Xeon), summing to 52 s.", "r²SCAN+rVV10+SOC single point with band energies (12 atoms, 18 k-points, bands at 14 k-points): 21 s on 16 vCPUs (Intel Xeon).", "Together these used 45 vCPU-minutes."]}}